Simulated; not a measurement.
{"formula": "Sr2RhTaO6", "space_group": "Fm-3m", "property": "electric field gradients and quadrupole couplings", "method": {"name": "r²SCAN", "program": "dft", "known_error": "In our tests on 74 crystals, 83 quadrupole couplings of various elements lay typically 10% from the measured ones, and within 25% four times in five, though small ones can be far off."}, "notes": ["The gradients are for atoms at rest. Vzz is the tensor's principal value of largest size. A coupling is the size of eQVzz/h, for the isotope's tabulated quadrupole moment Q (Stone, IAEA, INDC(NDS)-0833, 2021).", "Spin–orbit coupling is left out, which can move the gradients at and beside Ta. In our tests it moved some heavy elements' by next to nothing, and Bi's in Bi₂Se₃ by over half.", "The remaining notes are on the crystal's structure and ground state.", "In our tests on compounds of Rh, Ir, Pd, Pt or Au with oxygen or a halogen, the gap in r²SCAN was typically 30 to 50% narrower than HSE06's, which may itself be too wide."], "values": {"sites": {"Sr": {"Vzz_1e21_V_per_m2": 0.0}, "Rh": {"Vzz_1e21_V_per_m2": 0.0}, "Ta": {"Vzz_1e21_V_per_m2": 0.0}, "O": {"Vzz_1e21_V_per_m2": 7.06, "asymmetry": 0.0, "Vzz_axis": "along ⟨100⟩ (along its bonds to Rh and Ta)", "isotope": "17O", "quadrupole_coupling_size_MHz": 4.37, "highest_NQR_line_MHz": 1.31}}}, "structure": {"cell": {"a": 7.953}, "sites": [["Sr", "8c", 0.25, 0.25, 0.25], ["Rh", "4a", 0, 0, 0], ["Ta", "4b", 0.5, 0.5, 0.5], ["O", "24e", 0.2529, 0, 0]], "relaxed_in": "r²SCAN", "starting_structure": "a calculated one from the Alexandria database"}, "ground_state": {"method": "r²SCAN", "program": "dft", "energy_above_hull_meV_per_atom": 9, "magnetic_order": "none"}, "notes_on_the_results": {"notes": ["Among the atoms of O, Vzz lies along 3 different directions.", "By Löwdin's projections, O's p orbital along the axis of Vzz holds 1.54 electrons, and the two across it 1.72 each on average. These counts move charge from anions to cations, so they compare only between sites with like neighbours, and to about 0.03 electron. In our tests an imbalance of under 0.2 electron followed the gradient poorly.", "The remaining notes are on the crystal's structure and ground state.", "The crystal lies 9 meV per atom above another structure of this formula, one from our own calculations in space group P2_1/c."]}, "run_times": {"this_property": ["r²SCAN single point with electric field gradients (10 atoms, 7×7×7 k-mesh): 6 s on 4 vCPUs (AMD EPYC).", "r²SCAN single point (10 atoms, 7×7×7 k-mesh): 7 s on 4 vCPUs (AMD EPYC).", "Together these used 52 vCPU-seconds."]}}